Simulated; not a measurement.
{"formula": "LaNiAs2", "space_group": "Cmcm", "property": "optical response and colour of a metal", "method": {"name": "r²SCAN", "program": "dft", "known_error": "In our tests on 21 metals, its reflectance near 633 nm missed the measured one by 4 percentage points in the median, but by 19 to 28 in copper, TiN and AuAl₂, and in an earlier test by 38 in VN."}, "notes": ["The spectrum is that of independent particles, without local fields or spin–orbit coupling. The free electrons' damping isn't calculated, but taken as 0.1 eV. The transitions between bands are smeared by 0.1 eV, and their lifetimes, which would smooth peaks and dips, are left out.", "A reflectance is a flat surface's at normal incidence, and the colour is that of its mirror reflection in daylight. They and ε are means over polarisations. The film is free-standing and has that mean ε, and the sunlight is AM1.5G. The sphere is far smaller than the wavelength, and a value for a range is a mean over photon energy.", "r²SCAN misplaces the f levels of La, so the transitions from or to them are unreliable.", "The lowest plasmon is taken as the first energy at which ε₁ rises through zero with an ε₂ under 2, or under 5 if that zero is sharp. The strongest peak of energy loss can lie far higher. Over 8 eV ε₁ often grazes zero, so the plasmon can be many eV wide, and another zero could have counted. Its energy hasn't been tested against measurement."], "caution": "The crystal's structure or ground state is in some doubt; see the notes after the results.", "structure": {"cell": {"a": 4.311, "b": 15.936, "c": 4.596}, "sites": [["La", "4c", 0, 0.1078, 0.25], ["Ni", "4c", 0, 0.3122, 0.25], ["As", "4c", 0, 0.4607, 0.25], ["As", "4c", 0, 0.7488, 0.25]], "relaxed_in": "r²SCAN", "starting_structure": "a calculated one from the Alexandria database"}, "values": {"unscreened_plasma_energy_of_free_electrons_eV": 4.18, "least_unscreened_plasma_energy_over_polarisations_eV": 2.03, "polarisation_of_plasmon_and_onset": "along c", "lowest_plasmon_eV": 15.29, "interband_onset_eV": null, "reflectance_percent": {"450 nm": 45, "550 nm": 49, "633 nm": 51, "650 nm": 51}, "permittivity_at_633_nm": {"ε1": 3.0, "ε2": 18}, "interband_ε2": {"0.5 eV": 40, "0.75 eV": 27, "1 eV": 23, "1.25 eV": 19, "1.5 eV": 18, "2 eV": 18, "3 eV": 12, "5 eV": 8.4}, "colour_CIELAB": {"L*": 76, "a*": 0, "b*": 4, "C*": 4}, "sunlight_absorbed_by_an_opaque_piece_percent": 46, "daylight_through_a_10_nm_film_percent": 27, "width_of_hyperbolic_range_eV": 0.0, "absorption_of_a_small_sphere_in_water_um2_per_um3": {"400 to 700 nm": 15, "700 to 1350 nm": 6.3}, "mean_interband_ε2_from_800_to_2500_nm": 24}, "ground_state": {"method": "r²SCAN", "program": "dft", "energy_above_hull_meV_per_atom": 56, "magnetic_order": "none"}, "notes_on_the_results": {"notes": ["The free electrons' plasma energy is 4.18 eV (3.8 along a, 2.0 along b and 5.8 along c). The plasmon is given for light polarised along c, where the crystal conducts best. That polarisation's ε₁ first rises through zero at 3.04 eV, but with an ε₂ of 11 that is too damped to count as a plasmon. The lowest zero that is sharp, or has little loss, is the plasmon at 15.29 eV.", "For light polarised along c, the ε₂ of the transitions between bands is already over 1 at 0.3 eV, the lowest energy that is looked at, so no onset is given. A clear window, in which it stays under 1 just above the plasmon, is looked for only where the plasmon lies under 5 eV.", "At 633 nm, by axis, ε is 7.6 + 13i along a, 8.2 + 25i along b and −6.7 + 17i along c. Depending on the polarisation, it reflects 40% along a, 53% along b and 60% along c, a contrast of 20 points.", "The absorption of a small sphere of it in water has no strong, clear peak between 0.5 and 5 eV, but rises to 56 μm² per μm³ by 5 eV. The sphere's plasmon needs ε₁ near −3.5 and a small ε₂.", "From 0.48 eV to 3.03 eV, ε₁ is negative for one polarisation and positive for another, and that is the widest of several such stretches. But to count as hyperbolic it has to be larger in size than ε₂ in both, and no such range is 0.05 eV wide. Within that stretch it comes nearest at 1.27 eV, where ε is −2.4 + 14i along a, 14 + 21i along b and −15 + 22i along c.", "The remaining notes are on the crystal's structure and ground state.", "Another structure of this formula, one from Alexandria in space group I-4m2, lies 13 meV per atom below the crystal."]}, "run_times": {"this_property": ["r²SCAN single point with independent-particle optics (8 atoms, 400 k-points, 100-point k-mesh for the optics, 141 bands, k·p interpolation between the k-points): 3.1 min on 4 vCPUs (Intel Xeon)."]}}